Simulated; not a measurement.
{"step": "Ru(EtCp)(dmpd)* → Ru(cyclo[C(CHCH3)CHCHCHCH])(dmpd)* + H*", "covered_by": "O*, 12 in the cell, or 7.5 a nm²", "abbreviations": {"dmpd": "2,4-dimethylpentadienyl, C7H11", "EtCp": "ethylcyclopentadienyl, C7H9"}, "face": "Ru(0001)", "about": "Part of a network of reactions for the thermal atomic layer deposition of Ru on itself. The slab was cut from the crystal at rev-vdW-DF2's lattice (a = 2.711, c = 4.276 Å), and is 6.4 Å thick, with its lowest 50% of atoms held. In rev-vdW-DF2's tests of this slab with Cl, CO and an adatom, a finer k-mesh than the energies' moved an energy of adsorption by up to 0.01 eV (0.5%), a wider cell (where the site was the same) by 0.01 eV (0.6%), and more held layers by 0.07 eV (3.3%), where the percentages are of those energies' mean size.", "method": "Plane-wave PAW DFT in our DFT code. rev-vdW-DF2 made the structures and vibrations, from starts that learned potentials proposed, and r²SCAN+rVV10, optB88-vdW and RPBE are single points on those structures. optB88-vdW is close kin to rev-vdW-DF2, so their agreement shows little. RPBE has no dispersion, so it binds large fragments too weakly, to the slab and to each other. A star marks what is adsorbed. Energies are electronic, with no zero-point energy unless they say so. PET-MAD ran with D3 dispersion. The slab is Ru100, with its lowest 50 atoms held, in a cell of 1.59 nm² by 27.5 Å, with a dipole correction. Its k-mesh is 2×2 shifted for structures and 3×3 shifted for energies, which are extrapolated from a Gaussian smearing of 0.2 eV. Each energy had a search for lower electronic states. rev-vdW-DF2's also tested for a magnet, and the other methods have spin only where it found one. In a bond or a structure the slab's atoms are marked (s) and the layer's (l), and z is from the slab's highest atom under the layer alone. Atoms count as bonded within 1.22 times the sum of their covalent radii plus 0.1 Å, and hollows of different stacking aren't told apart. Wavenumbers are with the slab held still, so by the reduced mass the stretch of a bond to one of its atoms is too low, by up to about half where that atom is much the lighter. The layer is held still too, so the stretch of a heavy atom's bond to one of its light atoms can be several times too low. The layer's copies are spectators, and whatever the equation names is added to them. Every structure has that same count, which stay whole on the slab but are arranged anew, and its energy is taken against the layer alone, as its own search arranged it, which needn't be the lowest way. What is added can squeeze the spectators into the rest of a small cell, which can cost more than on a wide face at this coverage. Only a metal atom that is added, bare or in a complex, may bond to spectators, and not if one of its ligands is their like. Any other bond to one counts as another species, and so as another step. Whether such a layer would form, or last at a process's temperature, isn't tested here. Each reactant and product is at its lowest found, in a cell of its own with the whole layer. But Ru(EtCp)(dmpd)* was sought by landing the free molecule, so a lower form may lie behind a barrier. A path may pass through such a form, and the values still count from the given one.", "the_layer_alone_in_rev-vdW-DF2": {"copies_by_their_bonds": {"O to 3 Ru": 12}}, "search": "The learned potential PET-MAD began 18 scans and 40 guesses with the bonds half made, tried tops in 96 further arrangements of the spectators, and refined the lowest. DFT tried 3 of its lowest paths, and a lower one may exist. Moves between sites, of the spectators too, are taken to be faster than the step.", "known_errors": ["Against 15 barriers of small molecules on Ru, Rh, Ir and NiAl, derived from measurements (three are those of functionals that match molecular beams, one of them RPBE), the mean absolute error was 0.41 eV (46% of the mean size) in rev-vdW-DF2, 0.50 (55%) in r²SCAN+rVV10, 0.35 (39%) in optB88-vdW and 0.16 (18%) in RPBE. On average rev-vdW-DF2 put the 7 from the gas 0.56 eV (77%) too low, the 5 splittings on the surface 0.29 eV (31%) too low and the 3 recombinations 0.28 eV (22%) too high. In rev-vdW-DF2, 29 differences between them of over 0.2 eV (0.87 on average) were 58% off, and 86% had the right sign. So rev-vdW-DF2 missed our pass mark (0.2 eV and 25%, with differences under 50% off and 85% right in sign). RPBE met it. Trends between faces are barely tested. No measured case had a halogen, a precursor or a large ligand, or was on Mo or a silicide.", "In all 26 whole reactions that were checked against tabulated enthalpies (of metal halides, carbonyls and RuO₄), all four methods put the way from the gaseous precursor to the film too far uphill, by a mean 1.6 to 1.9 eV a molecule (47% to 57% of the mean size). Their spread doesn't show this error, and how it's shared among the steps is unknown.", "That check is of clean faces. Among spectators only two values were checked, water's binding among O on Ru and CO's barrier to burning among O on Rh (with 0.44 of a layer, against the measured 0.5), and the mean absolute error was 0.18 eV (20% of the mean size) in rev-vdW-DF2, 0.33 (37%) in r²SCAN+rVV10, 0.18 (21%) in optB88-vdW and 0.27 (30%) in RPBE. These are too few for a pass.", "A lower arrangement may exist. A fragment that is no step's reactant has seldom had such a start.", "Of 161 random states and tops on covered faces, a search twice as long from another seed found one lower by over 0.1 eV for 29 (18%), by 1.12 eV at most, and only a higher one for 25. It found one for 1 of the 2 that had none.", "In 14 random cases with no spin in the narrower cells, VASP's r²SCAN+rVV10 gave the saddles' heights over their two ends within 0.008 eV of this program's on average (1.0% of their mean size), and 0.04 eV at worst."], "outcome": "The top is a saddle that was converged on DFT's forces, with a negative curvature along its mode. DFT relaxations from its two sides gave the structures before and after it. Those could stop at 0.05 eV/Å, so either may be a shelf and no true minimum.", "top_above_the_reactants_eV": {"covered": {"rev-vdW-DF2": 0.86, "r²SCAN+rVV10": 1.0, "optB88-vdW": 0.99, "RPBE": 1.1, "range": "0.24 eV, 24% of their mean size (0.14 eV without RPBE)"}, "clean": {"rev-vdW-DF2": 0.31, "r²SCAN+rVV10": 0.33, "optB88-vdW": 0.43, "RPBE": 0.55}}, "top_above_the_free_molecule_eV": {"covered": {"rev-vdW-DF2": -0.61, "r²SCAN+rVV10": -0.78, "optB88-vdW": -0.72, "RPBE": 1.55, "range": "2.33 eV, 255% of their mean size (0.17 eV without RPBE)", "signs": "differ, but only by RPBE's"}, "clean": {"rev-vdW-DF2": -1.19, "r²SCAN+rVV10": -1.6, "optB88-vdW": -1.06, "RPBE": 1.18}}, "rise_of_the_top_from_the_clean_face_eV": {"rev-vdW-DF2": 0.58, "r²SCAN+rVV10": 0.82, "optB88-vdW": 0.35, "RPBE": 0.38, "range": "0.47 eV, 88% of their mean size (0.47 eV without RPBE)", "signs": "agree"}, "rates": {"about": "By transition-state theory, at kT/h over the highest in free energy of the top and the two sides, with no tunnelling, diffusion or count of equivalent paths. Where two fragments meet, a constant is per site, and is to be multiplied by both coverages. The adsorbate's atoms vibrate harmonically on a rigid slab, with imaginary modes and those under 50 cm⁻¹ raised to that, which understates the entropy of what is loosely bound. They leave out the layer's own vibrations and the entropy of its arrangements. The products apart have no energy here, so no rise to them is counted.", "°C": [200, 300, 400], "forward": {"rev-vdW-DF2_zero_point_change_to_the_top_eV": -0.21, "rev-vdW-DF2_prefactor_over_the_top_at_300_°C_per_s": "2.9e+12", "log10_rate_constant_per_s": {"rev-vdW-DF2": [5.4, 6.7, 7.7], "r²SCAN+rVV10": [3.9, 5.5, 6.6], "optB88-vdW": [4.0, 5.6, 6.7], "RPBE": [2.9, 4.6, 5.9], "range": [2.5, 2.1, 1.8], "range_without_RPBE": [1.5, 1.2, 1.1]}}, "from_the_gas": {"about": "Of an ideal gas that is trapped at every collision, and then either leaves or takes this step, on 15 sites a nm². It assumes a free way to where the path begins, which may be a ready hole in the layer, so the real chance may be orders of magnitude lower.", "collisions_per_site_and_s_at_10_Pa": [4700.0, 4300.0, 4000.0], "log10_chance_per_collision_if_the_way_in_is_free": {"rev-vdW-DF2": [0.0, -0.1, -0.3], "r²SCAN+rVV10": [0.0, 0.0, 0.0], "optB88-vdW": [0.0, 0.0, -0.1], "RPBE": [-20.9, -18.2, -16.2], "range": [20.9, 18.2, 16.2], "range_without_RPBE": [0.0, 0.1, 0.3]}}}, "in_rev-vdW-DF2": {"apart": {"Ru(EtCp)(dmpd)*": "C to 1 Ru"}, "along_the_path": {"before": {"eV_against_the_top_on_the_structures_mesh": -0.49, "parting_C24–H25_Å": 1.15, "bonded": "H to 1 Ru; C to 1 Ru"}, "top": {"eV_against_the_top_on_the_structures_mesh": 0.0, "parting_C24–H25_Å": 1.65, "bonded": "C to 1 Ru (×2); H to 1 Ru"}, "after": {"eV_against_the_top_on_the_structures_mesh": -0.26, "parting_C24–H25_Å": 2.33, "bonded": "C to 1 Ru (×2); H to 3 Ru"}}, "at_the_top": {"bonds_to_the_slab_Å": {"C24–Ru(s)": [2.42], "H25–Ru(s)": [1.75], "C28–Ru(s)": [2.33]}, "own_bonds_Å": {"Ru1–C2": 2.17, "Ru1–C5": 2.19, "C2–C5": 1.43, "C5–C6": 1.51, "Ru1–C10": 2.19, "C5–C10": 1.43, "Ru1–C12": 2.17, "C10–C12": 1.43, "Ru1–C13": 2.16, "C12–C13": 1.43, "C12–C16": 1.51, "C20–C24": 1.52, "Ru1–C27": 2.23, "C24–C27": 1.46, "Ru1–C28": 2.22, "C27–C28": 1.46, "Ru1–C30": 2.19, "C28–C30": 1.45, "Ru1–C32": 2.25, "C30–C32": 1.43, "Ru1–C34": 2.26, "C27–C34": 1.43, "C32–C34": 1.42}, "bader_charge_e": 0.25, "bader_charges_e": {"Ru1": 0.7, "C2": -0.12, "C5": -0.07, "C6": 0.03, "C10": -0.11, "C12": -0.07, "C13": -0.11, "C16": 0.03, "C20": 0.03, "C24": -0.11, "C27": -0.09, "C28": -0.24, "C30": -0.11, "C32": -0.07, "C34": -0.08}, "work_function_eV": {"the_layer_alone": 6.06, "with_it": 4.81}, "wavenumbers_cm-1": "813i 32 41 58 64 76 94 106 131 150 178 182 198 205 208 229 231 238 293 309 351 363 374 403 410 418 427 436 459 484 521 537 554 593 604 607 664 757 797 802 814 829 837 849 852 879 890 917 932 958 960 965 977 982 992 1012 1014 1019 1028 1045 1054 1068 1148 1181 1218 1255 1266 1315 1342 1351 1357 1359 1362 1369 1383 1418 1427 1428 1430 1436 1440 1444 1447 1471 1480 1533 2685 2927 2935 2935 2943 2989 2992 2998 3020 3021 3028 3031 3033 3040 3099 3112 3135 3144 3156", "to_the_nearest_spectators_Å": ["H18–O(l) 2.43", "H9–O(l) 2.44", "H22–O(l) 2.47"], "structure_Å": "Ru1 0.00 0.00 4.36; C2 1.36 -0.54 5.96; H3 0.86 -0.50 6.93; H4 2.35 -0.09 5.98; C5 1.21 -1.67 5.09; C6 2.41 -2.27 4.39; H7 2.81 -3.09 5.01; H8 3.21 -1.53 4.27; H9 2.16 -2.68 3.40; C10 -0.09 -2.16 4.73; H11 -0.10 -2.93 3.95; C12 -1.35 -1.56 5.03; C13 -1.43 -0.44 5.92; H14 -0.97 -0.45 6.90; H15 -2.38 0.11 5.89; C16 -2.57 -2.06 4.29; H17 -3.09 -2.80 4.91; H18 -2.31 -2.53 3.34; H19 -3.27 -1.24 4.09; C20 3.64 1.24 3.16; H21 3.54 0.90 4.20; H22 4.59 0.87 2.77; H23 3.68 2.34 3.16; C24 2.47 0.71 2.35; H25 2.71 1.84 1.17; H26 2.56 -0.37 2.18; C27 1.13 1.10 2.79; C28 -0.13 0.62 2.23; H29 -0.22 -0.42 1.81; C30 -1.20 1.23 3.00; H31 -2.27 1.05 2.85; C32 -0.61 2.12 3.94; H33 -1.15 2.75 4.64; C34 0.80 2.04 3.82; H35 1.51 2.60 4.42; Ru(s) 2.52 0.62 -0.07; Ru(s) -0.15 0.56 -0.10; O(l) -1.52 -3.30 1.17; O(l) 1.19 -3.21 1.23; O(l) 5.31 -0.89 1.20"}}, "notes": ["In RPBE the reactant lies above the free molecule at this structure, so barriers and rates from that state mean little there."], "doubts": ["The barrier to getting through the layer from the gas has no estimate here, and may be what limits this step."], "run_times": ["a search for a fragment's layers with the learned potential PET-MAD (137 atoms): 3,325 s on 16 vCPUs (AMD EPYC).", "anneals by molecular dynamics, and relaxations with a learned potential, and not DFT (112 atoms): 113 s on one shared H100.", "relaxations with a learned potential, and not DFT (112 atoms): 1 s on one shared H100.", "rev-vdW-DF2 relaxation of a slab in our DFT code, 4 runs (112 atoms): 83 to 99 s each on 16 vCPUs (AMD EPYC).", "rev-vdW-DF2 single point on a slab in our DFT code, with a search for lower electronic states, 3 runs (112 atoms): 66 to 700 s each on 16 vCPUs (AMD EPYC).", "a search for a fragment's poses with the learned potential PET-MAD (135 atoms): 786 s on 16 vCPUs (AMD EPYC).", "a search for a step's saddles with the learned potential PET-MAD, 2 runs (135 to 147 atoms): 1,751 to 1,796 s each on 16 vCPUs (AMD EPYC).", "a search for a fragment's poses among spectators with the learned potential PET-MAD (147 atoms): 390 s on 16 vCPUs (AMD EPYC).", "rev-vdW-DF2 search for a saddle and its ends in our DFT code, with the learned potential PET-MAD choosing the steps (147 atoms): 2,428 s on 16 vCPUs (AMD EPYC).", "r²SCAN+rVV10 single point on a slab in our DFT code, with a search for lower electronic states, 2 runs (112 to 147 atoms): 411 to 587 s each on 16 vCPUs (AMD EPYC).", "optB88-vdW single point on a slab in our DFT code, with a search for lower electronic states, 2 runs (112 to 147 atoms): 93 to 186 s each on 16 vCPUs (AMD EPYC).", "RPBE single point on a slab in our DFT code, with a search for lower electronic states, 2 runs (112 to 147 atoms): 111 to 199 s each on 16 vCPUs (AMD EPYC).", "a run of our DFT code that needed more memory (147 atoms): 1,174 s on 16 vCPUs (AMD EPYC).", "rev-vdW-DF2 single point on a slab in our DFT code, with a search for lower electronic states (147 atoms): 539 s on 32 vCPUs (AMD EPYC).", "rev-vdW-DF2 force constants of an adsorbate by finite differences in our DFT code, 6 runs (147 atoms): 1,493 to 1,884 s each on 16 vCPUs (AMD EPYC)."]}